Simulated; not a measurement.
{"formula": "KNa4SnSb3", "space_group": "P2_1/c", "property": "Bader charges", "method": {"name": "r²SCAN+rVV10, with Bader's analysis of the density", "program": "our DFT code", "known_error": "In our tests on over 100 crystals, our DFT code's and VASP's mean charges of an element differed by 0.01 e in the median, and by about 0.3 e at most, in perchlorates, where our DFT code's match a calculation with all the electrons."}, "notes": ["Sites are numbered by element in the order of the structure's list, and are given only where an element's atoms differ by 0.05 e or more.", "A Bader charge is not an oxidation state: in a salt it's usually smaller, and in an alloy it also counts how the atoms share the space.", "Our own script averages the atoms' charges, and gives any maximum of the density on a bond between two like atoms of a non-metal or metalloid to those atoms.", "The values leave out spin–orbit coupling.", "The remaining notes are on the crystal's structure and ground state.", "Without spin–orbit coupling, a narrow gap in r²SCAN+rVV10 of a compound of Sb, Te, Hg or Tl can be too wide as well as too narrow.", "With spin–orbit coupling a gap in r²SCAN+rVV10 is usually too narrow, so it needn't be nearer the real one than the gap without."], "caution": "The crystal's structure or ground state is in some doubt; see the notes after the results.", "structure": {"cell": {"a": 9.113, "b": 8.237, "c": 17.21, "beta": 121.56}, "sites": [["K", "4e", 0.0905, 0.0225, 0.4128], ["Na", "4e", 0.1614, 0.1629, 0.082], ["Na", "4e", 0.1702, 0.6268, 0.7414], ["Na", "4e", 0.2272, 0.5489, 0.4066], ["Na", "4e", 0.4304, 0.5074, 0.2584], ["Sn", "4e", 0.4799, 0.1528, 0.4098], ["Sb", "4e", 0.1656, 0.2399, 0.7606], ["Sb", "4e", 0.2311, 0.7117, 0.585], ["Sb", "4e", 0.4864, 0.201, 0.5775]], "relaxed_in": "r²SCAN+rVV10", "starting_structure": "a calculated one from the Materials Project"}, "values": {"mean_charges_e": {"K": 0.74, "Na": 0.81, "Sn": 0.26, "Sb": -1.41}, "charges_of_unlike_sites_e": {"Sb1": -1.53, "Sb2": -1.54, "Sb3": -1.16}, "mean_basin_volumes_Å3": {"K": 22.6, "Na": 11.5, "Sn": 29.4, "Sb": 59.1}}, "ground_state": {"method": "r²SCAN+rVV10", "program": "our DFT code", "energy_above_hull_meV_per_atom": 3, "magnetic_order": "none"}, "notes_on_the_results": {"notes": ["The remaining notes are on the crystal's structure and ground state.", "The ground state's band edges weren't searched for again with spin–orbit coupling, so its gap with that may be too wide."]}, "run_times": {"this_property": ["Our DFT code, r²SCAN+rVV10 single point with Bader charges (36 atoms, 36 k-points): 50 s on 16 vCPUs (AMD EPYC)."]}}